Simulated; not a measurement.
{"formula": "Ag4AuSb", "space_group": "Pm", "property": "plasma frequency and Fermi velocity", "method": {"name": "r²SCAN", "program": "The DFT code and BoltzTraP2 26.3.1", "known_error": "In our tests on 28 metals, its plasma frequencies missed the measured ones by 13% in the median and were mostly too high, most of all in the magnets Fe and FeSn, at 1.7 and 2.6 times the measured."}, "notes": ["BoltzTraP2 interpolated the bands from 3766 irreducible k-points. The sums over the Fermi surface are at 300 K, without spin–orbit coupling. The plasma frequency is Drude's, unscreened. All electrons are taken to have one mean free path λ, which isn't calculated. Correlations that make electrons heavier are left out.", "The remaining notes are on the crystal's structure and ground state.", "The crystal's structure is within 0.1 Å of space group Amm2."], "values": {"plasma_frequency_eV": 5.87, "rms_fermi_velocity_1e5_m_per_s": 9.74, "resistivity_times_mean_free_path_1e-16_ohm_m2": 14.7, "lowest_plasma_frequency_eV": 5.28, "highest_plasma_frequency_eV": 6.6, "resistivity_times_mean_free_path_along_best_axis_1e-16_ohm_m2": 12.0, "resistivity_times_mean_free_path_along_worst_axis_1e-16_ohm_m2": 17.4}, "structure": {"cell": {"a": 3.036, "b": 4.755, "c": 8.022, "beta": 100.43}, "sites": [["Ag", "1a", 0, 0, 0], ["Ag", "1a", 0.3056, 0, 0.6314], ["Ag", "1b", 0.1064, 0.5, 0.2161], ["Ag", "1b", 0.756, 0.5, 0.5257], ["Au", "1a", 0.6531, 0, 0.3162], ["Sb", "1b", 0.4218, 0.5, 0.8589]], "relaxed_in": "r²SCAN", "starting_structure": "a calculated one from the Alexandria database"}, "ground_state": {"method": "r²SCAN", "program": "dft", "energy_above_hull_meV_per_atom": 89, "magnetic_order": "none"}, "notes_on_the_results": {"notes": ["The plasma frequency is 6.60 eV along a, 5.64 along b and 5.28 normal to the ab plane, with a root mean square of 5.87. On their own k-mesh, these sums have 0.26 states per eV and atom at the Fermi level.", "The resistivity times λ is 12.0 × 10⁻¹⁶ Ω m² along a, 15.7 along b and 17.4 normal to the ab plane, with a harmonic mean of 14.7."]}, "run_times": {"this_property": ["r²SCAN single point with band energies (6 atoms, 400 k-points, bands at 185 k-points): 33 s on 4 vCPUs (AMD EPYC).", "r²SCAN single point with band energies, 9 runs (6 atoms, 400 k-points): from 14 s (bands at 320 k-points) to 29 s (bands at 1,255 k-points) on 16 vCPUs (AMD EPYC), summing to 3.1 min.", "BoltzTraP2, band interpolation and Boltzmann transport, 3 runs (6 atoms, 4 bands): from 12 s (185 irreducible k-points) to 15 s (1,352 irreducible k-points) on 4 vCPUs (AMD EPYC), summing to 39 s.", "BoltzTraP2, band interpolation and Boltzmann transport (6 atoms, 4 bands, 3,766 irreducible k-points): 64 s on 32 vCPUs (AMD EPYC).", "Together these used 89 vCPU-minutes."]}}